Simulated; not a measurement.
{"formula": "ScOF", "space_group": "Pbca", "property": "refractive index and optical absorption", "method": {"name": "r²SCAN by independent particles, moved to HSE06's gap, without excitons, local fields, phonons or spin–orbit coupling", "program": "dft", "known_error": "In our tests on 54 crystals with direct gaps over 1.2 eV, it missed the refractive index measured below the gap by 3% on average, while Abbe numbers were about a quarter too high, and absorption near the edge was often only half the measured."}, "notes": ["The onsets share the error of HSE06's gap. In our tests on 19 crystals other than halides to which it gave over 6 eV, HSE06 missed the measured gap, mostly an edge of absorption, by 0.65 eV on average, and was usually too narrow.", "Coordinates of k are in the reciprocal axes of the conventional cell.", "The remaining notes are on the crystal's structure and ground state.", "The gap in r²SCAN is typically 20 to 30% too narrow, by our tests."], "caution": "The crystal's structure or ground state is in some doubt; see the notes after the results.", "structure": {"cell": {"a": 5.309, "b": 10.119, "c": 10.003}, "sites": [["Sc", "8c", 0.1366, 0.0353, 0.1381], ["Sc", "8c", 0.1552, 0.236, 0.3905], ["O", "8c", 0.0911, 0.6267, 0.5062], ["O", "8c", 0.0997, 0.6532, 0.243], ["F", "8c", 0.103, 0.6192, 0.9911], ["F", "8c", 0.1409, 0.0949, 0.7635]], "relaxed_in": "r²SCAN", "starting_structure": "a calculated one from the Open Quantum Materials Database"}, "values": {"refractive_index_at_long_wavelengths": 1.83, "electronic_permittivity": 3.35, "refractive_index_at_589_nm": 1.85, "refractive_index_at_589_nm_by_polarisation": {"along a": 1.85, "along b": 1.83, "along c": 1.88}, "birefringence_at_long_wavelengths": 0.038, "birefringence_at_589_nm": 0.041, "abbe_number": 48, "onset_of_direct_absorption_at_1_per_μm_eV": 6.68, "onset_above_band_gap_eV": 0.15, "onset_of_direct_absorption_at_10_per_μm_eV": 6.95, "direct_absorption_at_589_nm_per_μm": 0, "efficiency_of_an_ideal_solar_cell_0.5_μm_thick_by_direct_absorption_percent": 0.0}, "ground_state": {"method": "r²SCAN", "program": "dft", "energy_above_hull_meV_per_atom": 27, "magnetic_order": "none"}, "notes_on_the_results": {"notes": ["Every transition is moved up by 1.37 eV, which makes the least direct gap 6.55 eV, as in HSE06. The band gap in HSE06 is 6.53 eV, and without phonons nothing is absorbed between the two.", "The transition across r²SCAN's least direct gap, at a point near k = (0, 0.26, 0), is forbidden or nearly so: its Kane energy 2|p|²/m is under 0.01 eV. The first transition at that point whose mean Kane energy is 1 eV or more lies 0.45 eV higher.", "Some polarisation reaches 1 per μm at 6.65 eV, and at 6.85 eV all of them do, a spread of 0.20 eV. By axis, it is first reached at 6.65 eV along a, 6.85 eV along b and 6.68 eV along c.", "Up to 14 eV, the mean ε₂, smoothed by 0.1 eV, has a peak of 6.1 at 10.2 eV.", "The remaining notes are on the crystal's structure and ground state.", "The crystal lies 27 meV per atom above another structure of this formula, one from the Materials Project in space group P2_1/c."]}, "run_times": {"this_property": ["HSE06 single point with band energies (48 atoms, 12 k-points, bands at 7 k-points): 61 s on 16 vCPUs (Intel Xeon).", "r²SCAN single point with independent-particle optics (48 atoms, 32 k-points, 397 bands, k·p interpolation between the k-points): 48 s on 16 vCPUs (AMD EPYC).", "r²SCAN single point with independent-particle optics (48 atoms, 32 k-points, 1 k-point for the optics, 162 empty bands): 39 s on 16 vCPUs (Intel Xeon).", "Together these used 39 vCPU-minutes."]}}